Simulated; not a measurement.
{"formula": "La3Ag2Ga7", "space_group": "R-3m", "property": "plasma frequency and Fermi velocity", "method": {"name": "r²SCAN", "program": "The DFT code and BoltzTraP2 26.3.1", "known_error": "In our tests on 28 metals, its plasma frequencies missed the measured ones by 13% in the median and were mostly too high, most of all in the magnets Fe and FeSn, at 1.7 and 2.6 times the measured."}, "notes": ["BoltzTraP2 interpolated the bands from 264 irreducible k-points. The sums over the Fermi surface are at 300 K, without spin–orbit coupling. The plasma frequency is Drude's, unscreened. All electrons are taken to have one mean free path λ, which isn't calculated. Correlations that make electrons heavier are left out."], "values": {"plasma_frequency_eV": 3.54, "rms_fermi_velocity_1e5_m_per_s": 5.21, "resistivity_times_mean_free_path_1e-16_ohm_m2": 23.1, "lowest_plasma_frequency_eV": 3.12, "highest_plasma_frequency_eV": 3.73, "resistivity_times_mean_free_path_along_best_axis_1e-16_ohm_m2": 20.6, "resistivity_times_mean_free_path_along_worst_axis_1e-16_ohm_m2": 30.4}, "structure": {"cell": {"a": 5.67, "c": 26.739}, "sites": [["La", "3a", 0, 0, 0], ["La", "6c", 0, 0, 0.1412], ["Ag", "6c", 0, 0, 0.3379], ["Ga", "3b", 0, 0, 0.5], ["Ga", "18h", 0.16, 0.84, 0.2508]], "relaxed_in": "r²SCAN", "starting_structure": "a calculated one from the Alexandria database"}, "ground_state": {"method": "r²SCAN", "program": "dft", "energy_above_hull_meV_per_atom": 108, "magnetic_order": "none"}, "notes_on_the_results": {"notes": ["The plasma frequency is 3.73 eV in the ab plane and 3.12 along c, with a root mean square of 3.54. On their own k-mesh, these sums have 0.37 states per eV and atom at the Fermi level.", "The resistivity times λ is 20.6 × 10⁻¹⁶ Ω m² in the ab plane and 30.4 along c, with a harmonic mean of 23.1."]}, "run_times": {"this_property": ["r²SCAN single point with band energies (12 atoms, 196 k-points, bands at 40 k-points): 23 s on 4 vCPUs (AMD EPYC).", "r²SCAN single point with band energies, 4 runs (12 atoms, 196 k-points): from 19 s (bands at 98 k-points) to 31 s (bands at 320 k-points) on 16 vCPUs, summing to 1.7 min.", "BoltzTraP2, band interpolation and Boltzmann transport, 3 runs (12 atoms, 6 bands): from 4 s (40 irreducible k-points) to 6 s (264 irreducible k-points) on 4 vCPUs (Intel Xeon), summing to 15 s.", "Together these used 29 vCPU-minutes."]}}